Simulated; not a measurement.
{"film": "Rh", "face": "Rh(111)", "precursor": "Rh(EtCp)(chd)", "co_reactants": ["(CH3)3CNH2"], "abbreviations": {"EtCpH": "1-ethylcyclopentadiene, C7H10", "EtCp": "ethylcyclopentadienyl, C7H9", "chd": "1,3-cyclohexadiene, C6H8", "C6H6": "benzene, C6H6"}, "about": "A calculated cycle of thermal atomic layer deposition (ALD), in growth on one face of the film itself, so it says nothing of nucleation on another material. Its values are calculated, and use a measurement only where they say so. The precursor and the process may never have been tried, and volatility wasn't calculated. * marks an adsorbed species, (g) a gas and (s) a solid. Formulas show which atoms are joined, and no multiple bonds.", "caveat": "In rev-vdW-DF2's tests of this slab with Cl, CO and an adatom, a finer k-mesh than the energies' moved an energy of adsorption by up to 0.01 eV (0.6%), a wider cell (where the site was the same) by 0.04 eV (2.1%), and more held layers by 0.06 eV (3.0%), where the percentages are of those energies' mean size. The clean slab has no moment in rev-vdW-DF2, but r²SCAN+rVV10 has a magnetic state that is 3 meV an atom lower, which isn't used.", "series": ["Thermal ALD on Rh(111) with (CH3)3CNH2, in which the metal's precursor changes", "Thermal ALD on Rh(111) from Rh(EtCp)(chd), in which the co-reactant changes", "Thermal ALD from Rh(EtCp)(chd) and (CH3)3CNH2, in which the film or its face changes"], "conditions": "Rh(EtCp)(chd) at 10 Pa for 2 s, then (CH3)3CNH2 at 100 Pa for 10 s, each followed by 5 s in vacuum.", "method": {"slab": "The slab was cut from the crystal at rev-vdW-DF2's lattice (a = 3.811 Å), and is 6.6 Å thick, with its lowest 50% of atoms held.", "dft": "Plane-wave PAW DFT in our DFT code. Each adsorbed fragment and each step was calculated alone on a slab about 11 to 14 Å wide. Learned potentials proposed poses and paths, and rev-vdW-DF2 gave the structures and the adsorbates' harmonic vibrations. r²SCAN+rVV10, optB88-vdW and RPBE are single points on those. optB88-vdW is close kin to rev-vdW-DF2, so their agreement shows little. RPBE has no dispersion, and can leave a molecule unbound on those structures, which acts as a false barrier to its landing, so its kinetics means little for bulky precursors.", "network": "The steps were listed by rule: the loss of each ligand, the scissions of small fragments, chosen transfers of H and of ligands, and the ways to volatile products. A step outside that list may be faster. A metal complex or silane that any of our cycles doses is taken only in the pose in which it lands, even where a step makes it on the face. Some have a form that is lower by 0.2 to about 2 eV, so such a step can be far too slow. A larger ligand breaks down only by the one or two routes that a rough search with the learned potential PET-MAD found easiest, and takes H in one order. That choice matters: for one Ru precursor, adding other cycles' carbon fragments cut the growth 7 to 600 times, and the precursor's own deposition thousands of times.", "rates": "Harmonic transition-state theory, on the adsorbates' own modes less a saddle's lowest, with those under 50 cm⁻¹ raised to that, and ideal gases with their full entropy. There's no tunnelling, and equivalent paths count once. Diffusion and a molecule's landing in its adsorbed state are assumed to have no barrier. An atom joins or leaves a solid, with no barrier, as a bare adatom. On a flat face a lone one usually lies well above the solid, so the last ligand may leave more easily at a real step or island. A metal atom can also do so with one of the face's O, as at a kink, and in a further run with one halogen. Either can give etching, which may or may not be real. Where DFT's layers of a compound film's own elements, or of Al or Zn, gather into islands, atoms also pass straight between those and the solids, which can speed etching as well as growth, though a step's values are a lone adatom's. Other atoms first have to leave theirs.", "simulation": "Our own mean-field rate equations, with 15 sites a nm² and nothing fitted to measurements, ran from the clean face for up to 100 cycles. Residues can go on building up for thousands, so even a growth that isn't marked as still changing may later fall, or stop. By-products never return, one with a metal, Si or B but no C or H leaves no faster than its vapour pressure in that functional allows (where it isn't also a reactant, and the calculated solids and 100 Pa of O2 can make it up; RPBE's is often many powers of ten above the others', and can give false etching), and the face keeps its structure. In a cycle, residues stay on top and block the face, and a solid that their chemical potentials favour is only noted. The precursor was also run by itself, on the steps that all its cycles on this face share, and once more with its metal's carbides, nitrides, oxides and phosphides free to grow and one atomic layer of the film within reach. Any carbon of its own can also become graphite, with no barrier, in a third such run, and in no other. In those three its own O, and its N except on a nitride, are crowded as its other fragments are. No other solid has a surface of its own, so the model can miss the growth of an oxide that ends a real window. The cycles ended sooner only where they repeated exactly, or were very slow to integrate. Any others are marked as still changing if their deposit varied by over 5% plus 0.005 atoms a nm² in the last 30, unless they swing. A swing's mean can depend on the time steps. Bare foreign adatoms that are under 1e-20 a site name no solid, unless the face also holds islands of them, or bare carbon chains.", "crowding": "A fragment's binding weakens as in DFT's layers of it, or of one with the same two or more atoms other than H, and steeply beyond the densest, which a small cell can make too sharp for a large ligand. Any other, and NH3, is raised by the layer's spreading pressure times its van der Waals footprint, and if it's volatile by at most its binding. Any attraction in DFT's layers is left out, unless single atoms gather into islands. A gas with a calculated vapour pressure counts as volatile above 1e-4 Pa, a sharp switch that can itself start or stop the growth. Only this cycle's own layers lend their curves, so another cycle on this face may crowd the same fragment differently. A molecule that may lie on top of the layer takes almost no room, so one that evaporates slowly can pile up past a layer. A metal complex's saddle is raised as its reactants are, and any other by the mean of its two sides. There are no hydrogen bonds between unlike species, so NH3 and H2O are hindered too much. In 5678 of our rev-vdW-DF2 calculations of a fragment or a saddle in a layer of another, made after this rule was chosen, the mean rise was 0.52 eV, and 0.80 eV by this rule, whose mean error was 0.50 eV (77% of the rises' mean size). 40% of those layers were of O, CO, Cl or F, and 75% on pure metals. A full layer can jam, since a step's products need their whole size in it, which can give a false lack of growth. Growth can be very sensitive to those sizes: making one residue 7% smaller cut one cycle's a hundredfold, and giving fragments that differ only in H their own sizes, in place of one, moved some onsets by over 200 K, in several functionals alike. The model also assumes that H crowds only H, that bare metal atoms crowd only each other, that a co-reactant's own O, N, halogen, Si, B, Al or Zn species crowd only each other (but for O beside a halide or oxide precursor), and that all the rest crowd each other. In DFT's layers those groups do crowd each other. The assumption stands in for a real layer's defects and for reactions on top of it, so the groups' amounts can add up to more than a real face holds. One further run has a single group. Where a layer was calculated in two cells, and its lone fragment binds more strongly in the wider one than in the narrower, that gain is left out, as is any smaller repulsion."}, "checks_against_measurements": ["This model missed our pass mark against published processes (70% of each outcome right, and temperatures within 50 K, better than guessing their median and 75% in order). So did an earlier version, whose cases guided its changes. It ran at its own doses, on flat faces, and is fitted to no case, but wasn't built blind to any. Growth counted, self-limited or not, at any temperature that the paper tried, unless one foreign solid stayed favoured. The figures are rev-vdW-DF2's. Its new cases are too few for a pass. Of 6 processes that grew the metal, it grew it in 3, but all of those are just old cases with one more dose. In 6 that grew an oxide or a nitride, it grew no metal, but nothing else either. For 7 precursors, its temperatures of decomposition were a mean 219 K from the published ones (42% of the absolute temperature; +162 K with its sign), or 120 K (23%; +40 K) if their carbon can become graphite, against 85 K for guessing their median. Many of the published ones are only upper bounds, and one is disputed. On the old cases, which are no test of the changes, it grew the metal in 19 of the 24 that did (RPBE in 4, and rev-vdW-DF2 in 2 if every adsorbate crowds every other), and wrongly in 3 of the 11 that didn't. It was off by 78 K (16%; +58 K) in 18 lowest reported temperatures of growth, against 47 K for guessing, and by 267 K (50%; +255 K) in 8 of decomposition, or 126 K (24%; +37 K) with graphite, against 86 K. Temperatures outside 50 to 650 °C count as those ends, and without graphite 9 of the 15 precursors didn't decompose below 650 °C. Most of the processes that grew the metal burn the ligands of Ru, Rh or Ir, and none confirms the model's growth from a chloride, or of a silicide or an aluminide.", "Against the tabulated enthalpies of 26 whole reactions of 12 precursors (halides, carbonyls and RuO₄), for each molecule of precursor, the mean absolute error was 1.57 eV (47% of the mean size) in rev-vdW-DF2, 1.59 (47%) in r²SCAN+rVV10, 1.94 (57%) in optB88-vdW and 1.76 (52%) in RPBE. Every one was too far uphill in every method, so the methods' spread doesn't show this error. VASP repeated three of them in all but RPBE, and was a further 0.05 to 0.36 eV uphill (2% to 13% of the error). In rev-vdW-DF2, 93 differences between them of over 0.3 eV (5.1 on average) were 15% off, and 95% had the right sign. So rev-vdW-DF2 missed our pass mark (0.5 eV and 15%). For 3 that burn two precursors' ligands, the mean absolute error was 5.53 eV (8.9% of the mean size) in rev-vdW-DF2, 4.46 (7.1%) in r²SCAN+rVV10, 5.67 (9.1%) in optB88-vdW and 4.88 (7.8%) in RPBE. So rev-vdW-DF2 missed our pass mark (the same).", "Against 15 barriers of small molecules on Ru, Rh, Ir and NiAl, derived from measurements (three are those of functionals that match molecular beams, one of them RPBE), the mean absolute error was 0.41 eV (46% of the mean size) in rev-vdW-DF2, 0.50 (55%) in r²SCAN+rVV10, 0.35 (39%) in optB88-vdW and 0.16 (18%) in RPBE. On average rev-vdW-DF2 put the 7 from the gas 0.56 eV (77%) too low, the 5 splittings on the surface 0.29 eV (31%) too low and the 3 recombinations 0.28 eV (22%) too high. In rev-vdW-DF2, 29 differences between them of over 0.2 eV (0.87 on average) were 58% off, and 86% had the right sign. So rev-vdW-DF2 missed our pass mark (0.2 eV and 25%, with differences under 50% off and 85% right in sign). RPBE met it. Trends between faces are barely tested. No measured case had a halogen, a precursor or a large ligand, or was on Mo or a silicide.", "Against 9 binding energies of H, O and small molecules on Ru, Rh and Ir, derived from measurements, the mean absolute error was 0.33 eV (29% of the mean size) in rev-vdW-DF2, 0.49 (43%) in r²SCAN+rVV10, 0.33 (29%) in optB88-vdW and 0.29 (25%) in RPBE. In rev-vdW-DF2, all of them were too strong. RPBE's error is mostly that of NH₃ and two alkanes, which it binds too weakly or not at all. In rev-vdW-DF2, 7 differences between them of over 0.2 eV (0.61 on average) were 25% off, and 100% had the right sign. So rev-vdW-DF2 missed our pass mark (0.2 eV and 25%, with differences under 50% off and 85% right in sign). Trends between faces are barely tested. No measured case had a halogen, a precursor or a large ligand, or was on Mo or a compound."], "this_network": {"fragments": 122, "steps": {"with a saddle": 168, "with an estimated top": 2}, "layers": 13}, "how_steps_are_given": "Each functional's list is the reaction energy and the barrier (electronic, in eV), and log10 of the rate constant per second at 200, 300 and 400 °C. All are for the bare face, and count from reactants that lie apart, so crowding changes them. A rate is the constant times each reactant's coverage, and a landing's is for one site at its dose's pressure. The bonds and the prefactor are rev-vdW-DF2's, and the prefactor goes with the electronic barrier at 300 °C. The lists of fastest steps rank only scissions, chosen transfers and desorption, and not additions or most other reverse steps, which may be faster.", "cycle": {"simulation": "rev-vdW-DF2's at 400 °C", "outcome": "no growth of Rh, with solid C favoured", "route": "A closed route for one unit of film, which doesn't run at any useful rate. It's pieced together from the commonest steps in any of that simulation's cycles, with a preference for taking up a co-reactant and for ordinary by-products.", "net": {"reaction": "Rh(EtCp)(chd)(g) + 9/4 (CH3)3CNH2(g) → Rh(s) + 79/8 C2H4(g) + 9/4 HCN(g)", "electronic energy, and free energy at 200, 300 and 400 °C with each gas at 1 bar, in eV": {"rev-vdW-DF2": [10.91, 2.86, 1.38, -0.08], "r²SCAN+rVV10": [11.91, 3.86, 2.38, 0.91], "optB88-vdW": [10.26, 2.21, 0.73, -0.73], "RPBE": [8.22, 0.17, -1.32, -2.78]}, "agreement": "The functionals disagree on the sign at 300 °C, where they differ by up to 3.70 eV, or 255% of its mean size.", "by_other_methods": {"about": "Enthalpy at 298 K, partly from measurement. The gases and the solid's free atoms are in each method, in Gaussians, with rev-vdW-DF2's vibrations. The atoms condense by their elements' measured enthalpies of sublimation (CRC Handbook, 2000), and a compound forms from its elements in rev-vdW-DF2. It has no spin–orbit coupling, whose lowering of a heavy atom would put deposition further downhill. No rate or simulation uses it. Against the tabulated enthalpies of 12 reductions of gaseous halides and oxides by H₂, the mean absolute error was 0.46 eV (20% of the mean size) in ωB97M-V, 0.55 (23%) in ωB97M(2) and 0.35 (15%) in CCSD(T). So ωB97M-V missed our pass mark (0.5 eV and 15%). On the 26 reactions by which the slabs' methods were checked, the mean absolute error was 0.72 eV (21% of the mean size) in ωB97M-V, 0.85 (25%) in ωB97M(2) and 0.32 (9.4%) in CCSD(T). On the 3 that burn ligands, the mean absolute error was 1.68 eV (2.7% of the mean size) in ωB97M-V, 1.68 (2.7%) in ωB97M(2) and 0.32 (2.1%) in CCSD(T) (on the 1 that gave a value). No scored case had Rh or Ir.", "enthalpy_at_25_°C_eV": {"CCSD(T)": 9.36, "ωB97M-V": 9.37, "ωB97M(2)": 10.13}}}, "doses": [{"dose": "Rh(EtCp)(chd)", "sum": "Rh(EtCp)(chd)(g) + 3 CCHCHC* + 75/4 H* → Rh(s) + 3/4 CCHCHC(C)CHC* + 79/8 C2H4(g)", "steps": [{"step": "Rh(EtCp)(chd)(g) → Rh(EtCp)(chd)*", "rev-vdW-DF2": [-1.5, 0.0, 3.7, 3.6, 3.6], "r²SCAN+rVV10": [-1.91, 0.0, 3.7, 3.6, 3.6], "optB88-vdW": [-1.52, 0.0, 3.7, 3.6, 3.6], "RPBE": [0.54, 0.54, -6.9, -5.8, -5.0]}, {"step": "Rh(EtCp)(chd)* → Rh(cyclo[C(CHCH3)CHCHCHCH])(chd)* + H*", "rev-vdW-DF2": [-2.14, 0.36, 10.4, 10.8, 11.2], "r²SCAN+rVV10": [-2.43, 0.32, 10.8, 11.2, 11.5], "optB88-vdW": [-2.07, 0.45, 9.4, 10.1, 10.5], "RPBE": [-0.86, 0.55, 8.3, 9.1, 9.7], "bonds_at_the_saddle": "C–H 1.43 Å", "log10_prefactor": 14.0}, {"step": "Rh(cyclo[C(CHCH3)CHCHCHCH])(chd)* → Rh(chd)* + cyclo[C(CHCH3)CHCHCHCH]*", "rev-vdW-DF2": [-0.38, 6.9, 8.1, 8.9], "r²SCAN+rVV10": [-0.34, 0.6, 6.9, 8.1, 8.9], "optB88-vdW": [-0.37, 0.62, 6.8, 8.0, 8.8], "RPBE": [-1.04, 0.57, 7.3, 8.4, 9.1], "bonds_at_the_saddle": "Rh–C 3.06 Å", "log10_prefactor": 13.4}, {"step": "Rh(chd)* → Rh(cyclo[CH2CHCHCHCHCH])* + H*", "rev-vdW-DF2": [-0.45, 0.58, 6.8, 7.7, 8.3], "r²SCAN+rVV10": [-0.64, 0.51, 7.5, 8.3, 8.8], "optB88-vdW": [-0.33, 0.63, 6.2, 7.2, 7.9], "RPBE": [0.3, 1.04, 1.8, 3.5, 4.8], "bonds_at_the_saddle": "C–H 1.18 Å", "log10_prefactor": 12.7}, {"step": "Rh(cyclo[CH2CHCHCHCHCH])* → Rh* + cyclo[CH2CHCHCHCHCH]*", "note": "Its top is the highest of several saddles.", "rev-vdW-DF2": [-0.04, 0.8, 4.4, 5.8, 6.9], "r²SCAN+rVV10": [-0.05, 0.88, 3.5, 5.1, 6.2], "optB88-vdW": [-0.01, 0.79, 4.4, 5.9, 6.9], "RPBE": [0.1, 0.73, 5.1, 6.4, 7.3], "bonds_at_the_saddle": "Rh–C 2.10 Å", "log10_prefactor": 12.8}, {"step": "cyclo[C(CHCH3)CHCHCHCH]* → cyclo[C(CHCH2)CHCHCHCH]* + H*", "rev-vdW-DF2": [-0.15, 0.6, 7.4, 8.3, 9.0], "r²SCAN+rVV10": [-0.24, 0.57, 7.7, 8.6, 9.2], "optB88-vdW": [-0.04, 0.71, 6.2, 7.4, 8.2], "RPBE": [0.04, 0.75, 5.9, 7.1, 7.9], "bonds_at_the_saddle": "C–H 1.34 Å", "log10_prefactor": 13.6}, {"step": "cyclo[C(CHCH2)CHCHCHCH]* → cyclo[C(CHCH)CHCHCHCH]* + H*", "rev-vdW-DF2": [0.0, 0.54, 8.7, 9.5, 10.0], "r²SCAN+rVV10": [-0.07, 0.51, 9.0, 9.7, 10.2], "optB88-vdW": [0.11, 0.64, 7.6, 8.5, 9.2], "RPBE": [0.12, 0.66, 7.4, 8.4, 9.1], "bonds_at_the_saddle": "C–H 1.61 Å", "log10_prefactor": 14.2}, {"step": "cyclo[C(CHCH)CHCHCHCH]* → cyclo[C(CHC)CHCHCHCH]* + H*", "rev-vdW-DF2": [0.0, 0.55, 8.5, 9.3, 9.9], "r²SCAN+rVV10": [-0.05, 0.56, 8.4, 9.3, 9.9], "optB88-vdW": [0.05, 0.62, 7.8, 8.8, 9.4], "RPBE": [0.02, 0.59, 8.0, 9.0, 9.6], "bonds_at_the_saddle": "C–H 1.59 Å", "log10_prefactor": 14.2}, {"step": "cyclo[C(CHC)CHCHCHCH]* → CHCHCHCHCCHC*", "rev-vdW-DF2": [0.27, 1.13, 1.5, 3.5, 4.9], "r²SCAN+rVV10": [0.23, 1.18, 0.9, 3.1, 4.5], "optB88-vdW": [0.34, 1.2, 0.8, 2.9, 4.4], "RPBE": [0.34, 1.2, 0.7, 2.9, 4.4], "bonds_at_the_saddle": "C–C 1.96 Å", "log10_prefactor": 13.5}, {"step": "cyclo[CH2CHCHCHCHCH]* → C6H6* + H*", "rev-vdW-DF2": [-0.6, 0.34, 10.4, 10.8, 11.2], "r²SCAN+rVV10": [-0.66, 0.33, 10.4, 10.9, 11.2], "optB88-vdW": [-0.53, 0.43, 9.5, 10.1, 10.5], "RPBE": [-0.47, 0.44, 9.3, 10.0, 10.4], "bonds_at_the_saddle": "C–H 1.51 Å", "log10_prefactor": 13.8}, {"step": "C6H6* → cyclo[CCHCHCHCHCH]* + H*", "rev-vdW-DF2": [0.63, 1.13, 3.0, 4.9, 6.2], "r²SCAN+rVV10": [0.56, 1.11, 3.2, 5.1, 6.4], "optB88-vdW": [0.72, 1.22, 2.1, 4.1, 5.5], "RPBE": [0.7, 1.21, 2.2, 4.2, 5.6], "bonds_at_the_saddle": "C–H 1.72 Å", "log10_prefactor": 14.8}, {"step": "CHCHCHCHCCHC* → CHCHCCHC* + C2H2*", "rev-vdW-DF2": [0.34, 1.16, 1.3, 3.4, 4.8], "r²SCAN+rVV10": [0.24, 1.17, 1.2, 3.3, 4.8], "optB88-vdW": [0.34, 1.23, 0.5, 2.8, 4.3], "RPBE": [0.26, 1.23, 0.6, 2.8, 4.3], "bonds_at_the_saddle": "C–C 1.99 Å", "log10_prefactor": 13.6}, {"step": "cyclo[CCHCHCHCHCH]* → cyclo[CCCHCHCHCH]* + H*", "rev-vdW-DF2": [0.38, 1.03, 4.0, 5.8, 7.1], "r²SCAN+rVV10": [0.47, 1.14, 2.8, 4.8, 6.2], "optB88-vdW": [0.28, 0.94, 5.0, 6.6, 7.8], "RPBE": [-0.12, 0.56, 9.0, 9.9, 10.6], "bonds_at_the_saddle": "C–H 1.47 Å", "log10_prefactor": 14.8}, {"step": "cyclo[CCCHCHCHCH]* → CCHCHCHCHC*", "rev-vdW-DF2": [-0.56, 0.77, 5.6, 6.9, 7.9], "r²SCAN+rVV10": [-0.77, 0.78, 5.4, 6.8, 7.8], "optB88-vdW": [-0.36, 0.84, 4.8, 6.3, 7.3], "RPBE": [-0.05, 0.8, 5.2, 6.6, 7.6], "bonds_at_the_saddle": "C–C 1.95 Å", "log10_prefactor": 13.7}, {"step": "CCHCHCHCHC* → CCHCHCCHC* + H*", "rev-vdW-DF2": [0.15, 0.88, 6.1, 7.5, 8.4], "r²SCAN+rVV10": [0.08, 0.96, 5.3, 6.8, 7.8], "optB88-vdW": [0.28, 0.93, 5.6, 7.1, 8.1], "RPBE": [0.29, 0.82, 6.7, 8.0, 8.9], "bonds_at_the_saddle": "C–H 1.54 Å", "log10_prefactor": 15.2}, {"step": "CCHCHCCHC* → CCHCHC* + CHC*", "times": "1/4", "rev-vdW-DF2": [0.28, 1.46, -1.2, 1.5, 3.3], "r²SCAN+rVV10": [0.19, 1.47, -1.3, 1.4, 3.2], "optB88-vdW": [0.33, 1.51, -1.7, 1.0, 2.9], "RPBE": [0.28, 1.5, -1.6, 1.1, 3.0], "bonds_at_the_saddle": "C–C 1.95 Å", "log10_prefactor": 14.3}, {"step": "CHCHCCHC* → CCHCCHC* + H*", "rev-vdW-DF2": [0.3, 0.76, 6.4, 7.7, 8.5], "r²SCAN+rVV10": [0.26, 0.78, 6.3, 7.5, 8.4], "optB88-vdW": [0.38, 0.86, 5.4, 6.8, 7.8], "RPBE": [0.35, 0.84, 5.6, 7.0, 7.9], "bonds_at_the_saddle": "C–H 1.63 Å", "log10_prefactor": 14.4}, {"step": "CCHCCHC* → CHCCHC* + C*", "rev-vdW-DF2": [-0.06, 1.15, 1.4, 3.5, 5.0], "r²SCAN+rVV10": [-0.2, 1.18, 1.1, 3.2, 4.7], "optB88-vdW": [0.0, 1.19, 1.0, 3.2, 4.7], "RPBE": [0.02, 1.21, 0.7, 2.9, 4.5], "bonds_at_the_saddle": "C–C 2.06 Å", "log10_prefactor": 13.6}, {"step": "CCHCHC* → CHCHC* + C*", "times": "13/4", "rev-vdW-DF2": [0.54, 1.53, -2.7, 0.0, 2.0], "r²SCAN+rVV10": [0.39, 1.54, -2.8, 0.0, 1.9], "optB88-vdW": [0.56, 1.56, -3.1, -0.3, 1.7], "RPBE": [0.59, 1.58, -3.3, -0.4, 1.6], "bonds_at_the_saddle": "C–C 2.08 Å", "log10_prefactor": 13.5}, {"step": "CHCCHC* → CCHC* + CH*", "rev-vdW-DF2": [0.07, 1.31, -0.7, 1.7, 3.3], "r²SCAN+rVV10": [0.02, 1.33, -0.9, 1.5, 3.2], "optB88-vdW": [0.11, 1.32, -0.7, 1.6, 3.3], "RPBE": [0.08, 1.28, -0.3, 2.0, 3.6], "bonds_at_the_saddle": "C–C 2.36 Å", "log10_prefactor": 13.2}, {"step": "CHCHC* → CCHC* + H*", "times": "13/4", "rev-vdW-DF2": [0.23, 0.75, 6.4, 7.6, 8.4], "r²SCAN+rVV10": [0.19, 0.75, 6.4, 7.6, 8.4], "optB88-vdW": [0.32, 0.84, 5.5, 6.8, 7.8], "RPBE": [0.29, 0.81, 5.8, 7.1, 8.0], "bonds_at_the_saddle": "C–H 1.63 Å", "log10_prefactor": 14.2}, {"step": "CCHC* → CHC* + C*", "times": "17/4", "rev-vdW-DF2": [-0.02, 1.13, 2.1, 4.2, 5.6], "r²SCAN+rVV10": [-0.18, 1.13, 2.2, 4.2, 5.6], "optB88-vdW": [0.04, 1.13, 2.2, 4.2, 5.6], "RPBE": [0.07, 1.18, 1.6, 3.7, 5.2], "bonds_at_the_saddle": "C–C 2.15 Å", "log10_prefactor": 14.1}, {"step": "CCHCHCCHC* + C* → CCHCHC(C)CHC*", "times": "3/4", "rev-vdW-DF2": [-0.17, 1.01, 2.2, 4.1, 5.4], "r²SCAN+rVV10": [0.02, 1.21, 0.1, 2.4, 4.0], "optB88-vdW": [-0.27, 0.92, 3.2, 4.9, 6.2], "RPBE": [-0.36, 0.86, 3.8, 5.4, 6.6], "bonds_at_the_saddle": "C–C 2.33 Å", "log10_prefactor": 13.0}, {"step": "CHC* + H* → C2H2*", "times": "9/2", "rev-vdW-DF2": [-0.27, 0.7, 6.0, 7.3, 8.3], "r²SCAN+rVV10": [-0.17, 0.75, 5.4, 6.8, 7.8], "optB88-vdW": [-0.4, 0.7, 6.0, 7.3, 8.3], "RPBE": [-0.39, 0.7, 6.0, 7.3, 8.2], "bonds_at_the_saddle": "C–H 1.61 Å", "log10_prefactor": 13.5}, {"step": "C* + H* → CH*", "times": "31/4", "rev-vdW-DF2": [-0.28, 0.74, 5.5, 6.9, 7.8], "r²SCAN+rVV10": [-0.17, 0.82, 4.7, 6.2, 7.3], "optB88-vdW": [-0.35, 0.74, 5.5, 6.9, 7.9], "RPBE": [-0.37, 0.73, 5.6, 7.0, 8.0], "bonds_at_the_saddle": "C–H 1.61 Å", "log10_prefactor": 13.4}, {"step": "2 CH* → C2H2*", "times": "35/8", "rev-vdW-DF2": [0.46, 1.14, 0.6, 2.8, 4.3], "r²SCAN+rVV10": [0.57, 1.21, -0.1, 2.1, 3.7], "optB88-vdW": [0.4, 1.13, 0.7, 2.9, 4.4], "RPBE": [0.4, 1.13, 0.8, 2.9, 4.4], "bonds_at_the_saddle": "C–C 2.31 Å", "log10_prefactor": 12.8}, {"step": "C2H2* + H* → CH2CH*", "times": "79/8", "rev-vdW-DF2": [0.42, 0.63, 6.1, 7.3, 8.2], "r²SCAN+rVV10": [0.46, 0.67, 5.7, 7.0, 7.9], "optB88-vdW": [0.37, 0.64, 6.0, 7.3, 8.1], "RPBE": [0.35, 0.62, 6.2, 7.4, 8.3], "bonds_at_the_saddle": "C–H 1.50 Å", "log10_prefactor": 12.9}, {"step": "CH2CH* + H* → C2H4*", "times": "79/8", "rev-vdW-DF2": [0.07, 0.52, 7.1, 8.2, 8.9], "r²SCAN+rVV10": [0.17, 0.62, 6.1, 7.3, 8.2], "optB88-vdW": [-0.08, 0.48, 7.6, 8.6, 9.3], "RPBE": [-0.13, 0.49, 7.5, 8.5, 9.2], "bonds_at_the_saddle": "C–H 1.61 Å", "log10_prefactor": 12.8}, {"step": "C2H4* → C2H4(g)", "times": "79/8", "rev-vdW-DF2": [1.26, 1.26, 3.3, 5.4, 6.9], "r²SCAN+rVV10": [1.49, 1.49, 0.7, 3.3, 5.1], "optB88-vdW": [1.23, 1.23, 3.6, 5.7, 7.2], "RPBE": [0.51, 0.51, 11.2, 12.0, 12.5], "log10_prefactor": 16.5}, {"step": "Rh* → Rh(s)", "reaction_energy_eV": {"rev-vdW-DF2": -1.55, "r²SCAN+rVV10": -1.62, "optB88-vdW": -1.47, "RPBE": -1.36}}]}, {"dose": "(CH3)3CNH2", "sum": "9/4 (CH3)3CNH2(g) + 3/4 CCHCHC(C)CHC* → 3 CCHCHC* + 9/4 HCN(g) + 75/4 H*", "steps": [{"step": "(CH3)3CNH2(g) → (CH3)3CNH2*", "times": "9/4", "rev-vdW-DF2": [-1.44, 0.0, 5.0, 4.9, 4.9], "r²SCAN+rVV10": [-1.67, 0.0, 5.0, 4.9, 4.9], "optB88-vdW": [-1.51, 0.0, 5.0, 4.9, 4.9], "RPBE": [-0.32, 0.0, 3.5, 3.2, 2.9]}, {"step": "(CH3)3CNH2* → CH3C(CH2)(CH3)NH2* + H*", "times": "9/4", "rev-vdW-DF2": [-0.02, 0.64, 6.9, 7.9, 8.6], "r²SCAN+rVV10": [-0.12, 0.6, 7.3, 8.2, 8.9], "optB88-vdW": [0.07, 0.75, 5.7, 6.9, 7.7], "RPBE": [0.28, 0.92, 4.0, 5.5, 6.5], "bonds_at_the_saddle": "C–H 1.52 Å", "log10_prefactor": 13.5}, {"step": "CH3C(CH2)(CH3)NH2* → CH3C(CH)(CH3)NH2* + H*", "times": "9/4", "rev-vdW-DF2": [-0.26, 0.33, 10.4, 10.8, 11.2], "r²SCAN+rVV10": [-0.33, 0.29, 10.8, 11.2, 11.4], "optB88-vdW": [-0.15, 0.44, 9.2, 9.9, 10.3], "RPBE": [-0.12, 0.47, 8.9, 9.6, 10.1], "bonds_at_the_saddle": "C–H 1.57 Å", "log10_prefactor": 13.7}, {"step": "CH3C(CH)(CH3)NH2* → CH3C(C)(CH3)NH2* + H*", "times": "9/4", "rev-vdW-DF2": [-0.3, 0.32, 10.7, 11.2, 11.4], "r²SCAN+rVV10": [-0.38, 0.29, 11.0, 11.4, 11.7], "optB88-vdW": [-0.2, 0.39, 9.9, 10.5, 10.9], "RPBE": [-0.22, 0.41, 9.8, 10.4, 10.8], "bonds_at_the_saddle": "C–H 1.53 Å", "log10_prefactor": 14.0}, {"step": "CCHCHC(C)CHC* → CCHCHCCHC* + C*", "times": "3/4", "rev-vdW-DF2": [0.17, 1.19, 0.7, 2.9, 4.4], "r²SCAN+rVV10": [-0.02, 1.19, 0.7, 2.8, 4.4], "optB88-vdW": [0.27, 1.19, 0.7, 2.9, 4.4], "RPBE": [0.36, 1.22, 0.4, 2.6, 4.1], "bonds_at_the_saddle": "C–C 2.33 Å", "log10_prefactor": 13.3}, {"step": "CH3C(C)(CH3)NH2* → CH3C(C)CH3* + NH2*", "times": "9/4", "rev-vdW-DF2": [-0.24, 1.06, 4.6, 6.4, 7.7], "r²SCAN+rVV10": [-0.32, 1.16, 3.5, 5.5, 6.9], "optB88-vdW": [-0.25, 0.97, 5.5, 7.2, 8.3], "RPBE": [-0.17, 0.96, 5.6, 7.2, 8.4], "bonds_at_the_saddle": "C–N 2.56 Å", "log10_prefactor": 15.7}, {"step": "CCHCHCCHC* → CHCCHCHC* + C*", "times": "3/4", "rev-vdW-DF2": [0.24, 1.34, -0.4, 2.0, 3.8], "r²SCAN+rVV10": [0.23, 1.43, -1.3, 1.3, 3.1], "optB88-vdW": [0.16, 1.23, 0.8, 3.0, 4.6], "RPBE": [0.08, 1.16, 1.5, 3.6, 5.1], "bonds_at_the_saddle": "C–C 2.15 Å", "log10_prefactor": 13.8}, {"step": "CHCCHCHC* → CCHCHC* + CH*", "times": "3/4", "rev-vdW-DF2": [-0.42, 0.83, 4.2, 5.6, 6.7], "r²SCAN+rVV10": [0.8, 4.5, 5.9, 6.9], "optB88-vdW": [-0.27, 0.89, 3.6, 5.1, 6.3], "RPBE": [-0.22, 0.88, 3.6, 5.2, 6.3], "bonds_at_the_saddle": "C–C 2.35 Å", "log10_prefactor": 13.0}, {"step": "CH3C(C)CH3* → CH3C(C)CH2* + H*", "times": "9/4", "rev-vdW-DF2": [0.03, 0.7, 6.5, 7.6, 8.4], "r²SCAN+rVV10": [-0.02, 0.69, 6.7, 7.7, 8.5], "optB88-vdW": [0.11, 0.8, 5.5, 6.8, 7.7], "RPBE": [0.2, 0.86, 4.8, 6.2, 7.2], "bonds_at_the_saddle": "C–H 1.54 Å", "log10_prefactor": 13.8}, {"step": "CH3C(C)CH2* → CH3C(C)CH* + H*", "times": "9/4", "rev-vdW-DF2": [-0.02, 0.52, 8.8, 9.6, 10.2], "r²SCAN+rVV10": [-0.12, 0.47, 9.4, 10.1, 10.6], "optB88-vdW": [0.09, 0.63, 7.6, 8.6, 9.3], "RPBE": [0.07, 7.9, 8.8, 9.5], "bonds_at_the_saddle": "C–H 1.58 Å", "log10_prefactor": 14.2}, {"step": "CH3C(C)CH* → CH3C(C)C* + H*", "times": "9/4", "rev-vdW-DF2": [0.2, 0.72, 6.6, 7.7, 8.5], "r²SCAN+rVV10": [0.15, 0.72, 6.7, 7.8, 8.6], "optB88-vdW": [0.28, 0.81, 5.7, 7.0, 7.9], "RPBE": [0.26, 0.8, 5.8, 7.1, 8.0], "bonds_at_the_saddle": "C–H 1.63 Å", "log10_prefactor": 14.1}, {"step": "CH3C(C)C* → CH3CC* + C*", "times": "9/4", "rev-vdW-DF2": [0.06, 1.07, 2.7, 4.6, 6.0], "r²SCAN+rVV10": [-0.09, 1.06, 2.7, 4.7, 6.0], "optB88-vdW": [0.11, 1.07, 2.7, 4.6, 6.0], "RPBE": [0.15, 1.09, 2.4, 4.4, 5.8], "bonds_at_the_saddle": "C–C 2.13 Å", "log10_prefactor": 14.0}, {"step": "CH3CC* → CH3C* + C*", "times": "9/4", "rev-vdW-DF2": [-0.58, 0.71, 5.2, 6.5, 7.4], "r²SCAN+rVV10": [-0.7, 0.67, 5.6, 6.8, 7.7], "optB88-vdW": [-0.57, 0.7, 5.3, 6.5, 7.4], "RPBE": [-0.54, 0.72, 5.1, 6.4, 7.3], "bonds_at_the_saddle": "C–C 2.32 Å", "log10_prefactor": 12.7}, {"step": "CH3C* → CH2C* + H*", "times": "9/4", "rev-vdW-DF2": [0.23, 0.87, 4.5, 5.9, 6.9], "r²SCAN+rVV10": [0.14, 0.82, 5.0, 6.4, 7.3], "optB88-vdW": [0.3, 0.96, 3.5, 5.1, 6.2], "RPBE": [0.42, 1.05, 2.5, 4.3, 5.5], "bonds_at_the_saddle": "C–H 1.61 Å", "log10_prefactor": 13.6}, {"step": "CH2C* → CHC* + H*", "times": "9/4", "rev-vdW-DF2": [0.33, 1.2, 2.2, 4.2, 5.6], "r²SCAN+rVV10": [0.25, 1.17, 2.6, 4.5, 5.8], "optB88-vdW": [0.46, 1.34, 0.8, 3.0, 4.6], "RPBE": [0.49, 1.34, 0.8, 3.0, 4.6], "bonds_at_the_saddle": "C–H 1.48 Å", "log10_prefactor": 14.8}, {"step": "CHC* + C* → CCHC*", "times": "9/4", "rev-vdW-DF2": [0.02, 1.15, 0.9, 3.1, 4.6], "r²SCAN+rVV10": [0.18, 1.31, -0.7, 1.7, 3.4], "optB88-vdW": [-0.04, 1.09, 1.6, 3.6, 5.0], "RPBE": [-0.07, 1.11, 1.4, 3.4, 4.9], "bonds_at_the_saddle": "C–C 2.15 Å", "log10_prefactor": 13.2}, {"step": "NH2* → NH* + H*", "times": "9/4", "rev-vdW-DF2": [-0.28, 0.91, 5.2, 6.6, 7.6], "r²SCAN+rVV10": [-0.34, 0.91, 5.1, 6.5, 7.6], "optB88-vdW": [-0.22, 0.98, 4.4, 6.0, 7.1], "RPBE": [-0.19, 1.01, 4.0, 5.7, 6.8], "bonds_at_the_saddle": "N–H 1.41 Å", "log10_prefactor": 14.6}, {"step": "NH* → H* + N*", "times": "9/4", "rev-vdW-DF2": [0.08, 1.17, 2.4, 4.3, 5.7], "r²SCAN+rVV10": [-0.01, 1.18, 2.2, 4.2, 5.6], "optB88-vdW": [0.15, 1.23, 1.8, 3.8, 5.3], "RPBE": [0.13, 1.2, 2.0, 4.0, 5.4], "bonds_at_the_saddle": "N–H 1.46 Å", "log10_prefactor": 14.6}, {"step": "CCHC* + H* → CHCHC*", "times": "9/4", "rev-vdW-DF2": [-0.23, 0.52, 7.6, 8.6, 9.3], "r²SCAN+rVV10": [-0.19, 0.57, 7.2, 8.2, 9.0], "optB88-vdW": [-0.32, 0.52, 7.6, 8.6, 9.3], "RPBE": [-0.29, 0.52, 7.6, 8.6, 9.3], "bonds_at_the_saddle": "C–H 1.63 Å", "log10_prefactor": 13.2}, {"step": "CHCHC* + C* → CCHCHC*", "times": "9/4", "rev-vdW-DF2": [-0.54, 0.99, 2.3, 4.2, 5.5], "r²SCAN+rVV10": [-0.39, 1.15, 0.7, 2.8, 4.3], "optB88-vdW": [-0.56, 1.0, 2.2, 4.1, 5.4], "RPBE": [-0.59, 0.99, 2.4, 4.2, 5.5], "bonds_at_the_saddle": "C–C 2.08 Å", "log10_prefactor": 12.9}, {"step": "C* + H* → CH*", "times": "3/2", "values": "as above"}, {"step": "CH* + N* → HCN*", "times": "9/4", "rev-vdW-DF2": [0.73, 1.59, -3.6, -0.6, 1.5], "r²SCAN+rVV10": [0.85, 1.72, -5.0, -1.8, 0.5], "optB88-vdW": [0.66, 1.6, -3.7, -0.7, 1.4], "RPBE": [0.63, 1.56, -3.2, -0.3, 1.7], "bonds_at_the_saddle": "C–N 1.80 Å", "log10_prefactor": 13.4}, {"step": "HCN* → HCN(g)", "times": "9/4", "rev-vdW-DF2": [1.53, 1.53, 0.9, 3.6, 5.5], "r²SCAN+rVV10": [1.79, 1.79, -1.9, 1.4, 3.6], "optB88-vdW": [1.42, 1.42, 2.1, 4.7, 6.4], "RPBE": [0.79, 0.79, 8.8, 10.2, 11.1], "log10_prefactor": 17.1}]}]}, "competing_reactions": {"fastest_steps_of_each_reactant_and_ligand": {"Rh(EtCp)(chd)*": [{"step": "Rh(EtCp)(chd)* → Rh(cyclo[C(CHCH3)CHCHCHCH])(chd)* + H*", "values": "as above"}, {"step": "Rh(EtCp)(chd)* → Rh(chd)* + (EtCp)*", "note": "Its top isn't a converged saddle, but is held where a learned potential's was.", "rev-vdW-DF2": [-2.06, 0.37, 9.2, 9.7, 10.2], "r²SCAN+rVV10": [-2.21, 0.36, 9.2, 9.8, 10.2], "optB88-vdW": [-2.06, 0.36, 9.2, 9.8, 10.2], "RPBE": [-1.63, 0.64, 6.2, 7.3, 8.1], "log10_prefactor": 13.0}, {"step": "Rh(EtCp)(chd)* → Rh(cyclo[CH2CHCHCHCHCH])(EtCp)* + H*", "rev-vdW-DF2": [-2.26, 0.77, 6.1, 7.3, 8.2], "r²SCAN+rVV10": [-2.59, 0.81, 5.6, 6.9, 7.8], "optB88-vdW": [-2.11, 0.76, 6.1, 7.3, 8.2], "RPBE": [-0.92, 7.7, 8.7, 9.3], "bonds_at_the_saddle": "C–H 1.48 Å", "log10_prefactor": 14.0}, {"step": "Rh(EtCp)(chd)* → Rh(EtCp)(chd)(g)", "rev-vdW-DF2": [1.5, 1.5, 1.8, 4.5, 6.4], "r²SCAN+rVV10": [1.91, 1.91, -2.6, 0.9, 3.3], "optB88-vdW": [1.52, 1.52, 1.6, 4.4, 6.3], "RPBE": [-0.54, 0.0, 13.0, 13.1, 13.1], "log10_prefactor": 17.7}], "(CH3)3CNH2*": [{"step": "(CH3)3CNH2* → CH3C(CH2)(CH3)NH2* + H*", "values": "as above"}, {"step": "(CH3)3CNH2* → (CH3)3CNH2(g)", "rev-vdW-DF2": [1.44, 1.44, 2.5, 5.0, 6.7], "r²SCAN+rVV10": [1.67, 1.67, 0.0, 3.0, 5.0], "optB88-vdW": [1.51, 1.51, 1.7, 4.4, 6.2], "RPBE": [0.32, 0.32, 13.0, 13.1, 13.1], "log10_prefactor": 17.6}], "(EtCp)*": [{"step": "(EtCp)* → cyclo[C(CHCH3)CHCHCHCH]* + H*", "rev-vdW-DF2": [-0.46, 0.34, 10.3, 10.8, 11.2], "r²SCAN+rVV10": [-0.56, 0.31, 10.7, 11.1, 11.4], "optB88-vdW": [-0.39, 0.43, 9.4, 10.1, 10.5], "RPBE": [-0.27, 0.48, 8.9, 9.7, 10.2], "bonds_at_the_saddle": "C–H 1.42 Å", "log10_prefactor": 13.8}], "chd*": [{"step": "chd* → cyclo[CH2CHCHCHCHCH]* + H*", "rev-vdW-DF2": [-0.62, 0.29, 10.2, 10.7, 11.1], "r²SCAN+rVV10": [-0.73, 0.28, 10.3, 10.8, 11.1], "optB88-vdW": [-0.52, 0.32, 9.9, 10.4, 10.8], "RPBE": [-0.45, 0.31, 10.0, 10.5, 10.9], "bonds_at_the_saddle": "C–H 1.14 Å", "log10_prefactor": 13.3}, {"step": "chd* → chd(g)", "rev-vdW-DF2": [2.4, 2.4, -7.2, -2.7, 0.4], "r²SCAN+rVV10": [2.81, 2.81, -11.5, -6.3, -2.7], "optB88-vdW": [2.3, 2.3, -6.1, -1.9, 1.1], "RPBE": [0.7, 0.7, 11.0, 12.2, 13.1], "log10_prefactor": 18.4}]}, "the_precursor_alone": {"about": "One dose and purge of the precursor on the clean face at 400 °C, in rev-vdW-DF2's simulation.", "gases_given_off_less_taken_up_per_nm2": {"H2(g)": 8.4, "Rh(EtCp)(chd)(g)": -1.6, "C6H6(g)": 0.23, "chd(g)": 0.022}, "left_on_each_nm2": {"CCHCHC(C)CHC*": 2.4, "CCHCHC*": 0.47}, "one_of_its_routes": "Rh(EtCp)(chd)(g) → Rh(s) + C6H6(g) + CCHCHC(C)CHC* + 4 H2(g)", "steps": [{"step": "Rh(EtCp)(chd)(g) → Rh(EtCp)(chd)*", "values": "as above"}, {"step": "Rh(EtCp)(chd)* → Rh(cyclo[C(CHCH3)CHCHCHCH])(chd)* + H*", "values": "as above"}, {"step": "Rh(cyclo[C(CHCH3)CHCHCHCH])(chd)* → Rh(chd)* + cyclo[C(CHCH3)CHCHCHCH]*", "values": "as above"}, {"step": "Rh(chd)* → Rh(cyclo[CH2CHCHCHCHCH])* + H*", "values": "as above"}, {"step": "Rh(cyclo[CH2CHCHCHCHCH])* → Rh* + cyclo[CH2CHCHCHCHCH]*", "values": "as above"}, {"step": "cyclo[C(CHCH3)CHCHCHCH]* → cyclo[C(CHCH2)CHCHCHCH]* + H*", "values": "as above"}, {"step": "cyclo[C(CHCH2)CHCHCHCH]* → cyclo[C(CHCH)CHCHCHCH]* + H*", "values": "as above"}, {"step": "cyclo[C(CHCH)CHCHCHCH]* → cyclo[C(CHC)CHCHCHCH]* + H*", "values": "as above"}, {"step": "cyclo[C(CHC)CHCHCHCH]* → CHCHCHC(CH)CHC*", "rev-vdW-DF2": [0.55, 1.17, 0.9, 3.0, 4.5], "r²SCAN+rVV10": [0.51, 1.19, 0.7, 2.8, 4.3], "optB88-vdW": [0.66, 1.26, -0.1, 2.2, 3.8], "RPBE": [0.67, 1.26, -0.1, 2.2, 3.8], "bonds_at_the_saddle": "C–C 1.99 Å", "log10_prefactor": 13.3}, {"step": "CHCHCHC(CH)CHC* → CCHCHC(CH)CHC* + H*", "rev-vdW-DF2": [-0.14, 0.44, 9.7, 10.4, 10.8], "r²SCAN+rVV10": [-0.21, 0.41, 10.0, 10.6, 11.0], "optB88-vdW": [-0.07, 0.51, 9.0, 9.8, 10.3], "RPBE": [-0.1, 0.49, 9.2, 9.9, 10.5], "bonds_at_the_saddle": "C–H 1.59 Å", "log10_prefactor": 14.2}, {"step": "cyclo[CH2CHCHCHCHCH]* → C6H6* + H*", "values": "as above"}, {"step": "CCHCHC(CH)CHC* → CCHCHC(C)CHC* + H*", "rev-vdW-DF2": [-0.15, 0.42, 10.3, 10.9, 11.3], "r²SCAN+rVV10": [-0.17, 0.44, 10.0, 10.7, 11.1], "optB88-vdW": [-0.15, 0.42, 10.2, 10.8, 11.3], "RPBE": [-0.29, 0.3, 11.5, 11.9, 12.2], "bonds_at_the_saddle": "C–H 1.59 Å", "log10_prefactor": 14.6}, {"step": "C6H6* → C6H6(g)", "rev-vdW-DF2": [2.39, 2.39, -7.8, -3.4, -0.4], "r²SCAN+rVV10": [2.81, 2.81, -12.3, -7.1, -3.5], "optB88-vdW": [2.21, 2.21, -5.9, -1.8, 1.0], "RPBE": [11.1, 12.2, 13.0], "log10_prefactor": 17.6}, {"step": "2 H* → H2*, with no saddle by assumption", "times": "4", "note": "Many starts of H2* fell apart as they relaxed on the learned potential PET-MAD, so the simulation lets it split and rejoin with no saddle, beside any path that has one. DFT didn't test that.", "reaction_energy_eV": {"rev-vdW-DF2": 0.57, "r²SCAN+rVV10": 0.62, "optB88-vdW": 0.53, "RPBE": 0.53}}, {"step": "H2* → H2(g)", "times": "4", "rev-vdW-DF2": [0.47, 0.47, 9.4, 10.2, 10.7], "r²SCAN+rVV10": [0.65, 0.65, 7.4, 8.6, 9.3], "optB88-vdW": [0.39, 0.39, 10.3, 10.9, 11.3], "RPBE": [0.22, 0.22, 12.0, 12.3, 12.6], "log10_prefactor": 14.3}, {"step": "Rh* → Rh(s)", "values": "as above"}]}, "by_thermodynamics": {"about": "Each reactant's most favourable overall reaction by itself or with the film, whatever its rate, among the calculated solids and this network's gases, by rev-vdW-DF2's free energy at 300 °C.", "Rh(EtCp)(chd)": {"reaction": "Rh(EtCp)(chd)(g) → Rh(s) + 35/4 C(s) + 17/4 CH4(g)", "electronic energy, and free energy at 200, 300 and 400 °C with each gas at 1 bar, in eV": {"rev-vdW-DF2": [-5.1, -7.24, -7.64, -8.02], "r²SCAN+rVV10": [-5.25, -7.4, -7.79, -8.17], "optB88-vdW": [-5.29, -7.44, -7.83, -8.21], "RPBE": [-4.25, -6.39, -6.79, -7.17]}, "agreement": "The functionals agree on the sign at 300 °C, where they differ by up to 1.04 eV, or 14% of its mean size."}, "(CH3)3CNH2": {"reaction": "(CH3)3CNH2(g) → 5/4 C(s) + 1/2 N2(g) + 11/4 CH4(g)", "electronic energy, and free energy at 200, 300 and 400 °C with each gas at 1 bar, in eV": {"rev-vdW-DF2": [-0.53, -2.19, -2.48, -2.77], "r²SCAN+rVV10": [-0.49, -2.15, -2.44, -2.73], "optB88-vdW": [-0.62, -2.29, -2.58, -2.87], "RPBE": [-0.92, -2.58, -2.88, -3.17]}, "agreement": "The functionals agree on the sign at 300 °C, where they differ by up to 0.44 eV, or 17% of its mean size."}}, "decomposition_in_the_gas": {"method": "Single points in Gaussian bases in our DFT code, on PBE0-D3(BJ) structures, for the single steps that a search with the learned potential OrbMol-v2 found likeliest. Saddles have transition-state theory's rates, and bonds that break without one a ceiling, from rejoining at every collision. The rates are for 10 Pa of the vapour in 100 Pa of N2, and are forward ones alone, so less is lost where the products rejoin. Surfaces, chains and routes of several steps aren't counted, and can be far faster. Against 5 measured rates of silanes' and aluminium alkyls' eliminations at high pressure, the rates were off by a mean factor of 18.1 in ωB97M-V, 19.8 in PBE0-D3(BJ) and 86.0 in r²SCAN-D4. As free-energy barriers, in ωB97M-V, 8 differences between them of over 0.2 eV (0.68 on average) were 29% off, and 100% had the right sign. So ωB97M-V missed our pass mark (tenfold, with differences under 50% off and 85% right in sign). No transition metal's rate was checked, nor the slowing at low pressure. These rates aren't in the simulation.", "Rh(EtCp)(chd)": {"fastest_at_400_°C": "Rh(EtCp)(chd) → Rh(EtCp) + chd", "doubts": ["A cyclic diene can pass its hydrogens to the metal and on to another ligand, or lose them as H2, in several steps, which the total lacks.", "Some of these results are doubtful; see the notes after them."], "log10 of a ceiling on the calculated channels' forward rate per second at 200, 300 and 400 °C": {"ωB97M-V": [-13.1, -7.1, -2.9], "PBE0-D3(BJ)": [-15.3, -8.9, -4.4], "r²SCAN-D4": [-17.5, -10.7, -6.0], "ωB97M(2)": [-20.3, -13.0, -7.9], "CCSD(T)": [-18.8, -11.8, -6.9]}, "notes_on_the_results": {"doubts": ["The fastest channel, Rh(EtCp)(chd) → Rh(EtCp) + chd, needs a change of spin, so its real rate may be lower by many powers of ten.", "ωB97M-V's energy of Rh(EtCp)(chd) → Rh(EtCp) + chd is 52 kJ/mol below CCSD(T)'s 373 (both electronic), so the main value is unsure."]}}, "(CH3)3CNH2": {"fastest_at_400_°C": "(CH3)3CNH2 → CH3C(CH3)NH2 + CH3", "log10 of a ceiling on the calculated channels' forward rate per second at 200, 300 and 400 °C": {"ωB97M-V": [-17.9, -11.6, -7.0], "PBE0-D3(BJ)": [-16.1, -9.9, -5.6], "r²SCAN-D4": [-13.8, -7.9, -3.9], "ωB97M(2)": [-18.6, -12.3, -7.6], "CCSD(T)": [-18.3, -11.8, -7.1]}}}}, "simulated_growth": {"about": "Simulated every 25 °C. Growth is the metal's atoms a nm² in the last cycle, and counts from 0.15. It's unlimited, as in chemical vapour deposition, if it's over 30 or if a dose of the precursor by itself still deposits over a quarter as much after 200 to 1,900 s of it, on the shared steps, which lack any traps or routes that this cycle's add. That deposit may then still be changing, by tenfold or more. What one reactant deposits otherwise is named at about that share, and etching is a net loss of the metal. Such rates assume an endless supply of gas. Self-limited growth needn't be saturated, since the cycle may clear the residues that stop a reactant by itself. A window is where growth is self-limited, the metal's share of the deposit is within 9 at.% of the film's, the precursor doesn't go on depositing with its residues, and no foreign solid is named. One is named only if it's favoured at the end of every dose (in unlimited growth, of the precursor's), among the elements and the incomplete set of compounds, nearly all binary, that were calculated. The face also has to hold over one atom a nm² of each of its foreign elements, even if only in whole ligands, so a solid may be favoured within a window too. Of several, the one that gains most for each of its atoms is named, though another may be more stable. All four functionals put every checked deposition from a halide, a carbonyl or RuO4 too far uphill, by about half of its enthalpy's mean size, so a lack of growth, or etching, may be false even where they agree.", "doubt": "The precursor's carbon has no sink in the model's main runs, so any that stays shuts the face, and limits the growth by assumption. A lack of deposition by the precursor alone, or a window's upper end, is therefore no sign that it's stable. In the other limit, if its carbon can also become graphite with no barrier, which may be too easy, the precursor alone first goes on depositing at 325 °C in rev-vdW-DF2. Only bare C atoms and chains become graphite, so any other fragments can jam the face, and delay that by over 100 K.", "rev-vdW-DF2": {"outcomes": {"50 to 650 °C": "no growth of Rh, with solid C favoured"}, "°C": [100, 150, 200, 250, 300, 350, 400], "Rh in a cycle": [0, 0, 0, 0, 0, 0, 0], "Rh from the precursor alone, with no sink for its carbon": [0, 0, 0, 0, 0, 0, 0], "Rh from the precursor alone, if its residues can form solids, and its carbon graphite, with no barrier": [0, 0, 0, 0.007, 0, 3.3, 6.0], "C left in broken ligands by its first dose": [18, 18, 19, 19, 19, 19, 19], "at_400_°C_where_the_cycles_give_no_growth": {"left_on_each_nm2": {"CCHCHC(C)CHC*": 2.7, "N*": 0.24, "CCHCHC*": 0.17}}}, "r²SCAN+rVV10": {"outcomes": {"50 to 650 °C": "no growth of Rh, with solid C favoured"}, "°C": [100, 150, 200, 250, 300, 350, 400], "Rh in a cycle": [0, 0, 0, 0, 0, 0, 0], "Rh from the precursor alone, with no sink for its carbon": [0, 0, 0, 0, 0, 0, 0], "Rh from the precursor alone, if its residues can form solids, and its carbon graphite, with no barrier": [0, 0, 0, 0, 0.017, 3.3, 3.7], "C left in broken ligands by its first dose": [19, 20, 20, 20, 20, 20, 20], "at_400_°C_where_the_cycles_give_no_growth": {"left_on_each_nm2": {"CCHCHC(C)CHC*": 2.6, "CCHCHC*": 0.51, "N*": 0.21}}}, "optB88-vdW": {"outcomes": {"50 to 650 °C": "no growth of Rh, with solid C favoured"}, "°C": [100, 150, 200, 250, 300, 350, 400], "Rh in a cycle": [0, 0, 0, 0, 0, 0, 0], "Rh from the precursor alone, with no sink for its carbon": [0, 0, 0, 0, 0, 0, 0], "Rh from the precursor alone, if its residues can form solids, and its carbon graphite, with no barrier": [0, 0, 0, 0, 0, 3.4, 5.8], "C left in broken ligands by its first dose": [18, 18, 18, 18, 18, 18, 18], "at_400_°C_where_the_cycles_give_no_growth": {"left_on_each_nm2": {"CCHCHC(C)CHC*": 2.8, "N*": 0.22, "CCHCHC*": 0.06}, "most_limiting_step": "The face is still slowly filling with C, of which the doses remove less than they bring."}}, "RPBE": {"outcomes": {"50 to 250 °C": "no growth of Rh", "275 to 650 °C": "no growth of Rh, with solid C favoured"}, "°C": [100, 150, 200, 250, 300, 350, 400], "Rh in a cycle": [0, 0, 0, 0, 0, 0, 0], "Rh from the precursor alone, with no sink for its carbon": [0, 0, 0, 0, 0, 0, 0], "Rh from the precursor alone, if its residues can form solids, and its carbon graphite, with no barrier": [0, 0, 0, 0, 0, 0, 0], "C left in broken ligands by its first dose": [0, 0, 0, 0, 0, 0, 0], "at_400_°C_where_the_cycles_give_no_growth": {"left_on_each_nm2": {"C*": 2.0}, "most_limiting_step": "The face is still slowly filling with C, of which the doses remove less than they bring."}}, "rev-vdW-DF2, if every adsorbate crowds every other": {"50 to 650 °C": "no growth of Rh, with solid C favoured"}}, "one_simulated_cycle": {"about": "Cycle 100 of rev-vdW-DF2's simulation at 400 °C, on each nm². Only the largest amounts are given.", "doses": [{"dose": "Rh(EtCp)(chd)", "gases_given_off_less_taken_up": {}, "left_after_its_purge": {"CCHCHC(C)CHC*": 2.7, "N*": 0.24, "CCHCHC*": 0.17}}, {"dose": "(CH3)3CNH2", "gases_given_off_less_taken_up": {}, "left_after_its_purge": {"CCHCHC(C)CHC*": 2.7, "N*": 0.24, "CCHCHC*": 0.17}}]}, "simulated_window_up_to_400_°C": {"rev-vdW-DF2": "none", "r²SCAN+rVV10": "none", "optB88-vdW": "none", "RPBE": "none", "agreement": "No functional has one.", "rev-vdW-DF2, if every adsorbate crowds every other": "none"}}